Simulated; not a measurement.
{"formula": "GeSiON2", "space_group": "P2_1", "property": "Raman spectrum", "method": {"name": "harmonic modes at Γ, from force constants, Born charges and Raman tensors by perturbation theory in r²SCAN, with Placzek's formula for a powder's areas at 532 nm and 300 K, off resonance", "program": "The DFT code, with our own scripts for the modes, their symmetries and their areas", "known_error": "In our tests on 40 insulators, half of 110 measured Raman lines were met within 1.4%, and nine in ten within 7%; the line of largest area was the one that is measured strongest in 8 of 10 crystals (whose spectra we took from memory), and no efficiency was set against a measured one."}, "notes": ["Strongest means of largest area. Widths aren't calculated, and a narrow line may stand taller.", "Only a few kinds of bond are examined in naming a mode's motion, so it may also stretch others.", "Stability away from Γ wasn't calculated.", "The remaining notes are on the crystal's structure and ground state.", "The gap in r²SCAN is typically 20 to 30% too narrow, by our tests."], "caution": "Some of these results are doubtful; see the notes after them.", "values": {"lines_allowed_by_symmetry": 27, "strongest_line_cm-1": 226, "strongest_line_percent_of_area": 34, "strongest_line_efficiency_1e-9_per_cm_per_sr": 100, "total_efficiency_1e-9_per_cm_per_sr": 300, "lines": [{"frequency_cm-1": 165, "symmetry": "A", "area_percent_of_strongest": 99, "kinetic_energy_and_motion": "Ge 51%, O 34%"}, {"frequency_cm-1": 192, "symmetry": "A", "area_percent_of_strongest": 8, "kinetic_energy_and_motion": "Ge 53%, O 24%"}, {"frequency_cm-1": 200, "symmetry": "B", "area_percent_of_strongest": 1, "kinetic_energy_and_motion": "O 74%, N 23%"}, {"frequency_cm-1": 226, "symmetry": "A", "area_percent_of_strongest": 100, "kinetic_energy_and_motion": "N 49%, O 29%"}, {"frequency_cm-1": 278, "symmetry": "B", "area_percent_of_strongest": 1, "kinetic_energy_and_motion": "Ge 46%, O 36%"}, {"frequency_cm-1": 287, "symmetry": "A", "area_percent_of_strongest": 5, "kinetic_energy_and_motion": "O 53%, Ge 37%"}, {"frequency_cm-1": 315, "symmetry": "B", "area_percent_of_strongest": "<1", "kinetic_energy_and_motion": "Ge 50%, O 25%, Si 17%"}, {"frequency_cm-1": 337, "symmetry": "A", "area_percent_of_strongest": 4, "kinetic_energy_and_motion": "Ge 33%, Si 28%, N 25%"}, {"frequency_cm-1": 345, "symmetry": "A", "area_percent_of_strongest": 2, "kinetic_energy_and_motion": "N 76%"}, {"frequency_cm-1": 350, "symmetry": "B", "area_percent_of_strongest": 1, "kinetic_energy_and_motion": "N 60%, O 18%, Ge 17%"}, {"frequency_cm-1": 418, "symmetry": "B", "area_percent_of_strongest": "<1", "kinetic_energy_and_motion": "N 65%, Ge 19%"}, {"frequency_cm-1": 433, "symmetry": "A", "area_percent_of_strongest": 3, "kinetic_energy_and_motion": "N 39%, Si 31%, O 17%"}, {"frequency_cm-1": 493, "symmetry": "B", "area_percent_of_strongest": "<1", "kinetic_energy_and_motion": "Si 46%, Ge 33%, N 18%"}, {"frequency_cm-1": 530, "symmetry": "A", "area_percent_of_strongest": 7, "kinetic_energy_and_motion": "Si 61%, N 17%"}, {"frequency_cm-1": 580, "symmetry": "B", "area_percent_of_strongest": 1, "kinetic_energy_and_motion": "Si 46%, N 22%, O 20%"}, {"frequency_cm-1": 591, "symmetry": "A", "area_percent_of_strongest": 20, "kinetic_energy_and_motion": "Si 51%, O 24%, Ge 20%"}, {"frequency_cm-1": 627, "symmetry": "B", "area_percent_of_strongest": "<1", "kinetic_energy_and_motion": "Si 69%"}, {"frequency_cm-1": 816, "symmetry": "A", "area_percent_of_strongest": 11, "kinetic_energy_and_motion": "N 85%"}, {"frequency_cm-1": 821, "symmetry": "B", "area_percent_of_strongest": 4, "kinetic_energy_and_motion": "N 86%"}, {"frequency_cm-1": 827, "symmetry": "A", "area_percent_of_strongest": 9, "kinetic_energy_and_motion": "N 87%"}, {"frequency_cm-1": 871, "symmetry": "B", "area_percent_of_strongest": "<1", "kinetic_energy_and_motion": "N 70%, Si 24%; stretches Si–N"}, {"frequency_cm-1": 928, "symmetry": "A", "area_percent_of_strongest": 4, "kinetic_energy_and_motion": "N 75%, Si 18%; stretches Si–N"}, {"frequency_cm-1": 936, "symmetry": "A", "area_percent_of_strongest": 1, "kinetic_energy_and_motion": "N 62%, O 20%, Si 18%; stretches Si–N"}, {"frequency_cm-1": 936, "symmetry": "B", "area_percent_of_strongest": "<1", "kinetic_energy_and_motion": "N 78%; stretches Si–N"}, {"frequency_cm-1": 954, "symmetry": "B", "area_percent_of_strongest": "<1", "kinetic_energy_and_motion": "N 84%; stretches Si–N"}, {"frequency_cm-1": 1002, "symmetry": "B", "area_percent_of_strongest": 1, "kinetic_energy_and_motion": "O 63%, N 25%; stretches Si–O"}, {"frequency_cm-1": 1012, "symmetry": "A", "area_percent_of_strongest": 6, "kinetic_energy_and_motion": "O 54%, N 32%; stretches Si–O and Si–N"}], "optical_modes_by_where_symmetry_allows_them": {"Raman and infrared": "14A + 13B"}, "mean_electronic_permittivity": 3.48}, "structure": {"cell": {"a": 5.355, "b": 4.981, "c": 5.374, "beta": 116.65}, "sites": [["Ge", "2a", 0.0245, 0, 0.177], ["Si", "2a", 0.3326, 0.4985, 0.4774], ["O", "2a", 0.2353, 0.4326, 0.7171], ["N", "2a", 0.0929, 0.3566, 0.1696], ["N", "2a", 0.3498, 0.8371, 0.4203]], "relaxed_in": "r²SCAN", "starting_structure": "a calculated one from the Materials Project"}, "ground_state": {"method": "r²SCAN", "program": "dft", "energy_above_hull_meV_per_atom": 50, "magnetic_order": "none"}, "notes_on_the_results": {"notes": ["The line at 165 cm⁻¹ is 99% as strong as the strongest, so a small error could make them change places.", "In the vibration at 226 cm⁻¹, with the largest move of an atom taken as 0.1 Å, the first-order changes of length include +0.02 Å for Ge–O (1.76 Å long) and +0.01 to +0.02 Å for Ge–N (1.82 to 1.83 Å long).", "For the three strongest lines, the sites with at least 15% of the kinetic energy are: N1 (38%) and O (29%) in the A line at 226 cm⁻¹; Ge (51%) and O (34%) in the A line at 165 cm⁻¹; Si (51%), O (24%) and Ge (20%) in the A line at 591 cm⁻¹. An element's sites are numbered in the structure's order.", "Polar modes are given at their transverse frequencies, with only the Raman area that is scattered within about 15 cm⁻¹ of those. Their longitudinal and oblique waves scatter at other frequencies, up to 1120 cm⁻¹, and are left out of the lines, the total and the shares."]}, "run_times": {"this_property": ["r²SCAN DFPT Γ-point phonons, permittivity and Born charges with their ground state (10 atoms, 72 k-points, further k-points of its own for the field's response): 15 s on 16 vCPUs (AMD EPYC).", "r²SCAN DFPT Raman tensors and χ⁽²⁾ with their ground state (10 atoms, 36 k-points, 80-point k-mesh for the density and further k-points of its own for the field's response): 46 s on 16 vCPUs (Intel Xeon).", "Together these used 16 vCPU-minutes."]}}